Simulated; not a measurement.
{"material": "amorphous Si₇Ge₅Te₆₁Se₂₇", "nominal_atomic_percent": {"Ge": 5.0, "Se": 27.0, "Si": 7.0, "Te": 61.0}, "how_its_cells_were_made": "A learned potential (a NEP) cooled 6 melts of about 100 atoms (starting temperature 1200 K) at 0.7 K/ps, under 0.3 GPa, and another, PET-MAD, annealed them. VASP, in r²SCAN+rVV10 without spin, then relaxed each glass's atoms and volume at 0 K. The melts were cooled under a load, which was chosen to bring six trial glasses near their measured densities. So fast a quench leaves more disorder than a real glass has, and the composition may really crystallise or unmix.", "cell": "Number 2 of 6. One cell's values scatter about the glass's.", "atoms_in_the_cell": {"Ge": 5, "Se": 27, "Si": 7, "Te": 61}, "structure": {"method": "A learned potential's quench, last relaxed in r²SCAN+rVV10 by our DFT code.", "cubic_cell_side_angstrom": 15.206, "positions_angstrom": {"Ge": [[2.95, 7.93, 2.22], [4.77, 6.23, 0.3], [2.99, 11.63, 0.41], [11.79, 13.23, 0.79], [8.84, 9.87, 12.26]], "Se": [[12.01, 6.7, 0.34], [12.04, 13.55, 13.64], [5.18, 1.84, 3.81], [0.46, 11.46, 9.82], [2.39, 6.39, 0.43], [5.33, 7.66, 2.12], [7.36, 2.81, 10.13], [2.08, 8.75, 8.23], [0.7, 11.24, 5.88], [13.54, 11.69, 1.32], [4.04, 11.06, 10.78], [3.89, 13.73, 1.02], [11.1, 10.39, 11.56], [1.57, 11.9, 13.7], [12.15, 0.3, 1.4], [8.81, 5.79, 12.32], [10.42, 1.73, 13.62], [1.9, 8.61, 12.01], [13.74, 8.93, 3.77], [14.15, 1.54, 13.61], [7.41, 10.61, 9.18], [13.43, 9.51, 7.62], [10.43, 9.94, 2.19], [5.59, 7.01, 13.4], [8.84, 8.87, 14.42], [12.24, 11.9, 4.91], [9.52, 6.03, 5.18]], "Si": [[13.81, 10.38, 5.54], [0.37, 10.24, 7.91], [2.15, 9.94, 10.17], [3.07, 10.43, 12.79], [7.8, 6.88, 14.04], [12.22, 0.54, 14.31], [12.39, 10.62, 3.01]], "Te": [[5.27, 9.34, 5.46], [14.56, 0.61, 8.99], [2.85, 3.78, 6.38], [4.36, 12.73, 7.57], [0.41, 13.66, 3.37], [2.2, 6.99, 4.53], [11.39, 6.84, 8.43], [2.69, 14.91, 4.31], [9.23, 2.04, 3.87], [0.97, 2.1, 1.75], [9.71, 11.08, 8.14], [11.96, 7.99, 11.38], [10.84, 2.05, 10.64], [4.76, 10.06, 14.57], [12.29, 4.03, 2.84], [4.17, 11.86, 4.93], [7.61, 12.1, 12.88], [11.65, 0.39, 5.36], [9.65, 12.52, 2.12], [6.96, 5.73, 5.04], [4.05, 4.13, 3.89], [5.33, 3.56, 8.67], [2.72, 3.53, 12.63], [6.57, 13.93, 3.74], [7.82, 9.83, 4.41], [13.57, 6.13, 5.74], [15.19, 5.49, 3.57], [11.34, 4.32, 14.29], [0.58, 14.79, 0.83], [13.9, 3.39, 0.29], [7.13, 14.42, 9.44], [13.48, 8.02, 13.99], [8.92, 14.13, 11.62], [8.17, 5.87, 1.13], [2.23, 4.67, 9.75], [14.8, 5.49, 9.42], [5.98, 0.88, 13.54], [6.05, 3.98, 0.73], [5.89, 6.06, 7.52], [13.84, 14.36, 6.76], [6.27, 12.71, 1.22], [10.6, 2.63, 7.83], [4.67, 0.24, 7.48], [9.49, 4.91, 9.1], [3.72, 1.98, 14.91], [13.59, 2.21, 4.36], [3.07, 1.53, 10.64], [15.03, 5.88, 13.01], [4.26, 14.62, 11.98], [12.42, 14.98, 10.52], [8.46, 12.15, 5.86], [14.05, 3.85, 7.22], [1.87, 10.3, 2.35], [7.02, 1.32, 5.67], [12.99, 4.62, 11.66], [9.78, 8.28, 6.47], [1.33, 1.46, 6.1], [8.3, 0.19, 1.98], [7.77, 8.39, 10.4], [9.09, 15.0, 7.64], [7.15, 3.6, 12.56]]}}, "density": {"method": "The volume that VASP's r²SCAN+rVV10 gave after the learned potential's quench.", "known_error": "It was about 4% under the measured density in 32 chalcogenide glasses and films.", "g_per_cm3": 4.95}, "thermal_conductivity": {"method": "Calculated by the harmonic theory of Allen and Feldman, in r²SCAN+rVV10 without spin, by our plane-wave PAW DFT code. That relaxed the cell's atoms again at its volume, to 0.003 eV/Å, and found its force constants by perturbation theory, at 300 eV and Γ. They were interpolated to 4×4×4 wavevectors. The long-ranged forces of the Born charges are left out in this cell, where the filled and empty levels at that k-point, which may be a defect's, lie within 0.5 eV, and the levels there are smeared by 0.05 eV. A mode's diffusivity sums its couplings to the others by the heat flux, and we gave that sum's delta function a Gaussian's standard deviation of 0.3 meV, which is four spacings of the lower half of the modes. The modes have Bose–Einstein statistics, and the structure is frozen at every temperature. Anharmonicity, the long free paths of sound waves, any electrons' heat and a film's interfaces are left out.", "known_error": "It usually reads low, and it failed its check on changes. For about 35 chalcogenide glasses and films at room temperature, it gave a median of about 0.75 of the measured value, and 0.6 to 1.15 for eight in ten. Most bulk selenides read about 0.7, as did Ge₂Sb₂Te₅, the best-measured film, while one laboratory's films and two Te-rich glasses mostly read high. It followed the changes among bulk Ge–Ga–Se glasses, but among like tellurides it did worse than assuming none. Other temperatures are unchecked, and many such glasses soften or crystallise below 600 K.", "at_300_k_w_per_m_k": 0.117, "along_x_y_and_z_at_300_k_w_per_m_k": [0.115, 0.104, 0.131], "by_temperature_w_per_m_k": {"100 K": 0.11, "150 K": 0.114, "200 K": 0.115, "250 K": 0.116, "300 K": 0.117, "400 K": 0.117, "500 K": 0.117, "600 K": 0.117}}, "run_times": ["r²SCAN+rVV10 relaxation, perturbation theory and Allen–Feldman sums in our DFT code (100 atoms): 3,636 s on 16 vCPUs (AMD EPYC)."]}